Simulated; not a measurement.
{"property": "hyperfine couplings of a paramagnetic defect, as ESR and ENDOR would see them", "host": "polar orthorhombic HfO₂", "formula": "HfO2", "defect": "Y on a site of Hf next to Zr on a site of Hf", "symbol": "Y_Hf–Zr_Hf", "charge": 1, "spin_S": "1", "method": "Every coupling is calculated by DFT, and not measured, in the plane-wave PAW program VASP 6.6.1 (a patched build), with the tensors as in Szász, Hornos, Marsman and Gali (Phys. Rev. B 88, 075202). Each is under its method's name: the screened hybrid HSE06; DD-PBE0, an unscreened hybrid with a share of 1/ε∞ = 0.212 of exact exchange (with ε∞ from r²SCAN in our DFT code); the meta-GGA r²SCAN; or the GGA PBEsol. With less exact exchange a trapped carrier tends to spread further. The cell has 144 sites, on r²SCAN's lattice from our DFT code, with the Γ point alone, a cutoff of 400 eV and the PAW files Hf_sv, O, Y_sv and Zr_sv_GW. The starting structure and the spin came from an earlier search over sites, shapes and spins, in r²SCAN and HSE06 in our DFT code. HSE06 relaxed it at that spin, aiming at forces under 0.05 eV/Å. Each method was then made self-consistent at that one structure and spin, from HSE06's orbitals. The contact term includes VASP's perturbative term for the core's polarisation at O, which VASP finds with a GGA's potential in every method. It leaves out the frozen core's polarisation at Hf, Y and Zr. No quadrupole coupling is given for Hf, as the field gradient there depends too much on the PAW file or on spin–orbit coupling. No zero-field splitting is given, since this method can't give one for spins on heavier atoms or on separate anions. The calculation is scalar-relativistic, with no spin–orbit coupling, and so has no g shift and no orbital term. It has no vibrations either. Nuclear spins, moments and abundances are from EasySpin's table, after Stone (IAEA INDC(NDS)-0658 and 0650).", "lab_check": "For nuclei other than transition-metal guests' own, the method passed its check against 73 measured couplings of 45 centres: HSE06's median error in a coupling's size was 7%, with 65 within 30%. DD-PBE0's was 7%, r²SCAN's 10% and PBEsol's 19%. HSE06's median error in 16 measured quadrupole couplings' sizes was 8%, and 58 of 71 centres had the point group of their source's model. Signs weren't checked, and many of the measured values were read from abstracts or from others' tables. Another 8 measured centres have no finished calculation.", "known_error": "In tests in HSE06 on a few centres, the largest coupling of the atom with the most spin changed by up to 7% in a cell twice as large (5 centres, in SiC, AlN, Si₃N₄ and HfO₂), by up to 3% with a higher cutoff and finer grids (9 centres), and by under 1% when relaxed further (10). In the first two of those tests, weaker couplings changed by up to 11% and 6%. All of those were at the Γ point. For five more centres in smaller cells of InGaZnO₄, In₂O₃ and ZnO, three of them at a mean-value point, the higher cutoff and finer grids changed none by over 4%. In narrower gaps the spin reaches further, and the errors are larger: for Se⁺ in Si, in PBEsol, 512 sites on a mesh changed the nearest Si's coupling by about 20%, and a weaker one by over a factor of two. Each PAW file was tested on a few small radicals or free ions, against all-electron X2C in PySCF in the same functional, with the coupling's operator by our own code. Each isotope below has VASP's error in a for the worst test with s-like spin, and for the worst with pure p or d spin, whose a comes from polarisation alone, where there was such a test. Those errors are percentages of the all-electron HSE06 value, and a positive one lies on the side away from zero. With p or d spin, much of r²SCAN's and PBEsol's difference from HSE06 in a is this error in the core's treatment, so b and the atoms' spins compare the functionals more fairly. The field gradients weren't tested in that way. Quadrupole couplings of B, Zn, Ga, Ge and In may be somewhat off. Searching 61 defects again, with three times the random moves, found a lower state at 7 of their 183 stable charges (4%).", "definitions": "Couplings are for H = S·A·I, with the state's whole spin S, and include the sign of the isotope's magnetic moment. The isotropic part a is the contact term. The axial part b is half of the dipolar principal value of largest size, so an axial tensor has a + 2b along its axis and a − b across it. At g = 2, 28.0 MHz splits a line by 1 mT. Vzz is the electric field gradient's principal value of largest size, and η is |Vxx − Vyy|/|Vzz|. In the methods other than HSE06, b and Vzz are from the principal values whose axes lie nearest to HSE06's. An atom's spin is the net spin, in electrons, of all the space that is nearer to it than to any other atom, so a vacancy's is shared among its neighbours. The parts by angular momentum are those within its PAW sphere, which misses much of a diffuse orbital and can take in some of a neighbour's. Places are in Å from the defect's middle. They and the axes are in the Cartesian frame of the primitive cell below. A small v is a vacancy.", "notes": ["A small a of Zr is rough, and wasn't used in finding the point group. The couplings were calculated with VASP's fine grid doubled. ", "In the search for starts this host's cell held electrons even around isovalent Zr, so a weakly held electron may be partly the host's own."], "structure_in_HSE06": {"in_words": "One Y lies on a 7-fold site of Hf, with 7 O at 2.14 to 2.42 Å. One Zr lies on a 7-fold site of Hf, with 7 O at 2.03 to 2.26 Å. Those two atoms are 3.54 Å apart.", "atoms_as_element_x_y_z_spin": ["Y 1.32 1.18 -0.01 0.00", "Zr -1.32 -1.18 0.01 0.00", "O -0.47 -2.89 -0.69 0.00", "O 0.04 -0.20 1.34 0.00", "O 2.16 3.00 -0.76 0.01", "O -3.09 -2.17 -0.71 0.00", "O -1.88 -2.17 1.86 0.00", "O -2.44 0.20 -1.26 0.00", "O 0.15 -0.22 -1.32 0.00", "O 2.73 0.14 1.32 0.01", "O -2.57 0.18 1.31 0.00", "O 2.92 0.12 -1.29 0.00", "O 0.55 2.34 1.91 0.59", "O -0.70 2.25 -0.79 0.37", "O -1.70 2.85 1.83 0.35", "O -2.96 2.81 -0.68 0.59"]}, "spin_on_all_atoms_by_element": {"HSE06": {"Hf": -0.08, "O": 2.07, "Y": 0.0, "Zr": 0.0}, "DD-PBE0": {"Hf": -0.07, "O": 2.07, "Y": 0.0, "Zr": 0.0}, "r²SCAN": {"Hf": -0.07, "O": 2.07, "Y": 0.0, "Zr": 0.0}, "PBEsol": {"Hf": -0.06, "O": 2.05, "Y": 0.0, "Zr": 0.0}}, "isotopes": {"⁸⁹Y": {"I": "1/2", "γ/2π_MHz/T": -2.095, "natural_abundance_percent": 100.0, "tests_on_radicals": {"with pure d spin": "none", "with s-like spin": {"all_electron_a_in_HSE06_MHz": -782, "VASP's_error_percent": {"HSE06": 3, "r²SCAN": 4, "PBEsol": 3}}, "VASP's_error_in_b_in_HSE06_percent": 8}}, "⁹¹Zr": {"I": "5/2", "γ/2π_MHz/T": -3.975, "Q_barn": -0.176, "natural_abundance_percent": 11.22, "tests_on_radicals": {"with pure d spin": {"all_electron_a_in_HSE06_MHz": 241, "VASP's_error_percent": {"HSE06": 16, "r²SCAN": 58}}, "with s-like spin": {"all_electron_a_in_HSE06_MHz": -255, "VASP's_error_percent": {"HSE06": -12, "r²SCAN": -9, "PBEsol": -10}}, "VASP's_error_in_b_in_HSE06_percent": 0}}, "¹⁷O": {"I": "5/2", "γ/2π_MHz/T": -5.774, "Q_barn": -0.0256, "natural_abundance_percent": 0.038, "tests_on_radicals": {"with s-like spin": {"all_electron_a_in_HSE06_MHz": -275, "VASP's_error_percent": {"HSE06": 3, "r²SCAN": 15, "PBEsol": 6}}, "with pure p spin": {"all_electron_a_in_HSE06_MHz": -58.8, "VASP's_error_percent": {"HSE06": 5, "r²SCAN": 69, "PBEsol": 19}}, "VASP's_error_in_b_in_HSE06_percent": 2}}, "¹⁷⁷Hf": {"I": "7/2", "γ/2π_MHz/T": 1.728, "Q_barn": 3.37, "natural_abundance_percent": 18.6, "tests_on_radicals": {"with pure d spin": "none", "with s-like spin": {"all_electron_a_in_HSE06_MHz": 511, "VASP's_error_percent": {"HSE06": 10, "r²SCAN": 10, "PBEsol": 12}}, "VASP's_error_in_b_in_HSE06_percent": -7}}}, "about_the_shells": "No symmetry was imposed on the runs. The approximate point group has those of the crystal's operations that keep the nearby atoms within 0.07 Å (0.2 Å in a flexible network, if its bonds match), and the main spins and their couplings within 15%, in HSE06 or on a mesh if one was run. Spins and tensors are averaged over it, since the supercell and its k-point often have less symmetry than the defect. Where they split like nuclei by more than that, the group found is too low. A shell is the nuclei of one element that lie about as far from the defect's middle and whose principal values match within about 5% of the largest, by symmetry or by chance. Its values are their mean, and its place, neighbours and axis are those of one of them. Only the defect's own atoms, those with the most spin and the most strongly coupled are given, and none that lies nearly as close to the defect's image in the next cell. The values are for one frozen structure, whose spin can be gathered on fewer atoms than ESR finds. A real centre that hops or tunnels between like distortions shows their average, and one on another of the host's sites may differ.", "approximate_point_group": "C1", "shells": [{"nucleus": "⁸⁹Y", "count": 1, "role": "the defect's own", "place_Å": "1.32 1.18 -0.01", "from_the_nearest_atom_with_the_most_spin_Å": 4.63, "neighbours": "7 O at 2.14 to 2.42 Å", "spin_on_each_atom": {"HSE06": 0.003, "DD-PBE0": 0.003, "r²SCAN": 0.002, "PBEsol": 0.003}, "spin_in_its_sphere_in_HSE06": {"p": 0.007, "f": 0.002}, "isotropic_a_MHz": {"HSE06": -1.05, "DD-PBE0": -1.05, "r²SCAN": -0.84, "PBEsol": -0.42}, "axial_b_MHz": {"HSE06": -0.64, "DD-PBE0": -0.65, "r²SCAN": -0.69, "PBEsol": -0.64}, "principal_values_in_HSE06_MHz": [-2.33, -0.9, 0.08], "axis_of_b_in_HSE06": "0.77 -0.37 0.52"}, {"nucleus": "⁹¹Zr", "count": 1, "role": "the defect's own", "place_Å": "-1.32 -1.18 0.01", "from_the_nearest_atom_with_the_most_spin_Å": 4.37, "neighbours": "7 O at 2.03 to 2.26 Å", "spin_on_each_atom": {"HSE06": 0.0, "DD-PBE0": 0.0, "r²SCAN": 0.0, "PBEsol": 0.0}, "isotropic_a_MHz": {"HSE06": -0.06, "DD-PBE0": -0.06, "r²SCAN": -0.04, "PBEsol": 0.09}, "axial_b_MHz": {"HSE06": 0.07, "DD-PBE0": 0.07, "r²SCAN": 0.09, "PBEsol": 0.11}, "principal_values_in_HSE06_MHz": [-0.14, -0.12, 0.08], "axis_of_b_in_HSE06": "-0.58 0.16 0.80", "quadrupole_coupling_eQVzz/h_MHz": {"HSE06": -17.0, "DD-PBE0": -17.0, "r²SCAN": -17.0, "PBEsol": -16.9}, "η_in_HSE06": 0.86}, {"nucleus": "¹⁷O", "count": 1, "role": "the one with the most spin in HSE06", "place_Å": "-2.96 2.81 -0.68", "neighbours": "3 Hf at 2.13 to 2.27 Å and 1 O at 2.34 Å", "spin_on_each_atom": {"HSE06": 0.586, "DD-PBE0": 0.57, "r²SCAN": 0.522, "PBEsol": 0.449}, "spin_in_its_sphere_in_HSE06": {"s": 0.011, "p": 0.495}, "isotropic_a_MHz": {"HSE06": -27.6, "DD-PBE0": -25.2, "r²SCAN": -39.1, "PBEsol": -14.9}, "core's_part_of_a_in_HSE06_MHz": 39.9, "axial_b_MHz": {"HSE06": -45.8, "DD-PBE0": -44.5, "r²SCAN": -40.6, "PBEsol": -33.2}, "principal_values_in_HSE06_MHz": [-119, 19.3, 17.1], "axis_of_b_in_HSE06": "0.84 -0.47 -0.25", "quadrupole_coupling_eQVzz/h_MHz": {"HSE06": -8.95, "DD-PBE0": -8.63, "r²SCAN": -7.48, "PBEsol": -5.71}, "η_in_HSE06": 0.05}, {"nucleus": "¹⁷O", "count": 1, "place_Å": "0.55 2.34 1.91", "from_the_nearest_atom_with_the_most_spin_Å": 4.39, "neighbours": "2 Hf at 2.10 to 2.14 Å, 1 O at 2.31 Å and 1 Y at 2.37 Å", "spin_on_each_atom": {"HSE06": 0.586, "DD-PBE0": 0.568, "r²SCAN": 0.514, "PBEsol": 0.436}, "spin_in_its_sphere_in_HSE06": {"s": 0.011, "p": 0.491}, "isotropic_a_MHz": {"HSE06": -27.0, "DD-PBE0": -24.7, "r²SCAN": -38.3, "PBEsol": -14.4}, "core's_part_of_a_in_HSE06_MHz": 39.4, "axial_b_MHz": {"HSE06": -46.0, "DD-PBE0": -44.6, "r²SCAN": -40.5, "PBEsol": -33.2}, "principal_values_in_HSE06_MHz": [-119, 19.4, 18.6], "axis_of_b_in_HSE06": "0.86 -0.49 0.15", "quadrupole_coupling_eQVzz/h_MHz": {"HSE06": -9.78, "DD-PBE0": -9.43, "r²SCAN": -8.24, "PBEsol": -6.5}, "η_in_HSE06": 0.13}, {"nucleus": "¹⁷O", "count": 1, "place_Å": "-1.70 2.85 1.83", "from_the_nearest_atom_with_the_most_spin_Å": 2.81, "neighbours": "3 Hf at 2.06 to 2.30 Å and 1 O at 2.31 Å", "spin_on_each_atom": {"HSE06": 0.353, "DD-PBE0": 0.359, "r²SCAN": 0.356, "PBEsol": 0.339}, "spin_in_its_sphere_in_HSE06": {"s": 0.008, "p": 0.305}, "isotropic_a_MHz": {"HSE06": -23.0, "DD-PBE0": -21.3, "r²SCAN": -29.8, "PBEsol": -13.3}, "core's_part_of_a_in_HSE06_MHz": 24.7, "axial_b_MHz": {"HSE06": -28.7, "DD-PBE0": -29.0, "r²SCAN": -28.5, "PBEsol": -25.7}, "principal_values_in_HSE06_MHz": [-80.4, 6.15, 5.2], "axis_of_b_in_HSE06": "0.99 0.09 0.13", "quadrupole_coupling_eQVzz/h_MHz": {"HSE06": -5.96, "DD-PBE0": -6.02, "r²SCAN": -5.7, "PBEsol": -5.07}, "η_in_HSE06": 0.37}, {"nucleus": "¹⁷O", "count": 1, "place_Å": "-0.70 2.25 -0.79", "from_the_nearest_atom_with_the_most_spin_Å": 2.34, "neighbours": "2 Hf at 2.02 to 2.12 Å and 1 Y at 2.42 Å", "spin_on_each_atom": {"HSE06": 0.367, "DD-PBE0": 0.372, "r²SCAN": 0.366, "PBEsol": 0.344}, "spin_in_its_sphere_in_HSE06": {"s": 0.008, "p": 0.316}, "isotropic_a_MHz": {"HSE06": -21.1, "DD-PBE0": -19.4, "r²SCAN": -28.4, "PBEsol": -12.2}, "core's_part_of_a_in_HSE06_MHz": 25.5, "axial_b_MHz": {"HSE06": -29.4, "DD-PBE0": -29.6, "r²SCAN": -28.8, "PBEsol": -25.5}, "principal_values_in_HSE06_MHz": [-80.0, 9.02, 7.67], "axis_of_b_in_HSE06": "0.99 0.04 -0.09", "quadrupole_coupling_eQVzz/h_MHz": {"HSE06": -6.05, "DD-PBE0": -6.09, "r²SCAN": -5.72, "PBEsol": -5.05}, "η_in_HSE06": 0.48}, {"nucleus": "¹⁷⁷Hf", "count": 1, "place_Å": "-1.27 4.00 0.03", "from_the_nearest_atom_with_the_most_spin_Å": 2.18, "neighbours": "7 O at 2.02 to 2.18 Å", "spin_on_each_atom": {"HSE06": -0.025, "DD-PBE0": -0.023, "r²SCAN": -0.021, "PBEsol": -0.015}, "spin_in_its_sphere_in_HSE06": {"s": -0.001, "p": -0.001, "d": -0.023}, "isotropic_a_MHz": {"HSE06": -14.6, "DD-PBE0": -14.0, "r²SCAN": -13.7, "PBEsol": -11.0}, "axial_b_MHz": {"HSE06": -0.37, "DD-PBE0": -0.35, "r²SCAN": -0.32, "PBEsol": -0.22}, "principal_values_in_HSE06_MHz": [-15.3, -14.6, -13.9]}, {"nucleus": "¹⁷⁷Hf", "count": 1, "place_Å": "-1.03 1.08 2.62", "from_the_nearest_atom_with_the_most_spin_Å": 4.2, "neighbours": "7 O at 2.05 to 2.21 Å", "spin_on_each_atom": {"HSE06": -0.019, "DD-PBE0": -0.018, "r²SCAN": -0.017, "PBEsol": -0.012}, "spin_in_its_sphere_in_HSE06": {"s": -0.001, "p": -0.001, "d": -0.019}, "isotropic_a_MHz": {"HSE06": -11.2, "DD-PBE0": -10.8, "r²SCAN": -10.4, "PBEsol": -8.36}, "axial_b_MHz": {"HSE06": 0.36, "DD-PBE0": 0.34, "r²SCAN": 0.3, "PBEsol": 0.23}, "principal_values_in_HSE06_MHz": [-11.9, -11.3, -10.5]}], "agreement_between_methods": {"about": "Each is against HSE06. The overlap is 1 − Σ|s − s′|/Σ(|s| + |s′|) over all atoms, and is 1 where their spins are the same. The counts and the mean are over the shells above that have a principal value of 5 MHz or more in HSE06, and the mean is of the changes' sizes, in the principal value whose axis lies nearest to that of HSE06's largest. DD-PBE0 has nearly HSE06's share of exact exchange in this host, so their agreement is little test.", "DD-PBE0": {"overlap_of_the_atoms'_spins": 0.98, "shells_with_the_same_sign_of_a": "6 of 6", "same_strongest_shell": true, "mean_change_in_the_largest_principal_value_percent": 3}, "r²SCAN": {"overlap_of_the_atoms'_spins": 0.93, "shells_with_the_same_sign_of_a": "6 of 6", "same_strongest_shell": true, "mean_change_in_the_largest_principal_value_percent": 5}, "PBEsol": {"overlap_of_the_atoms'_spins": 0.85, "shells_with_the_same_sign_of_a": "6 of 6", "same_strongest_shell": true, "mean_change_in_the_largest_principal_value_percent": 26}}, "host_crystal": {"space_group": "Pca2_1", "primitive_cell_Å": ["0.0000 5.0301 0.0000", "0.0000 0.0000 5.0588", "5.2461 0.0000 0.0000"], "supercell_matrix": [[-2, 1, -1], [1, -2, -1], [-1, -2, 1]], "nearest_image_Å": 12.4}, "run_times": ["a rough start in PBEsol or PBEsol+U, an HSE06 relaxation, and the couplings in HSE06 and then in the three other methods, in VASP (144 atoms): 7,396 s on 16 vCPUs (Intel Xeon)."]}